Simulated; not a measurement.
{"material": "amorphous Si₆₄Al₂₇Ti₉ oxide", "family": "silicate glasses and oxynitrides", "design": {"base": "Si", "second": "Al", "second_percent": 27, "third": "Ti", "third_percent": 9, "fourth": null, "fourth_percent": 0, "nitrogen": 0}, "nominal_atomic_percent": {"Al": 9.42, "O": 65.1, "Si": 22.34, "Ti": 3.14}, "method": "One cell of this glass, which learned potentials quenched from the melt and DFT then relaxed. One cell's values scatter about the glass's. Springs kept the hot anions from pairing. So fast a quench leaves more disorder than a real glass has, and the composition may really crystallise or unmix. VASP then calculated the cells in r²SCAN+rVV10 at one k-point, without spin. A cell counts as relaxed if no force is over 0.15 eV/Å. A learned potential proposes how the ions follow a strain or a field, and directions in which it slides are pinned. That can leave one cell's modulus a fifth too high. The moduli are Voigt's averages, an upper bound. Neighbours are counted within 1.32 times the cation's usual distance to its three nearest anions, and their means are over the cations. The mean bond length averages each kind of bond's median. The formation energy is from the elements' crystals and molecules, whose runs had their own cutoff and k-meshes, with no correction. The electrons' responses are plain r²SCAN's. The spectrum is of independent electrons on a finer mesh, with the empty bands raised by HSE06's shift. Tauc's line is fitted where α is 30,000 to 100,000 per cm, and no gap is given where it ends well below the cells' lowest transitions. The index is at 633 nm, from ε∞ in a finite field, with that spectrum's dispersion.", "check_against_measurements": {"summary": "Against measurements on dense films and bulk glasses of oxides and oxynitrides, this method's mean error, and its root-mean-square error in a change, were: density 1% low and 5% (45 cases); Young's modulus 18% low and 21% (29 cases); index 1% high and 3% (34 cases); dielectric constant κ 3% low and 37% (76 cases); Tauc gap 13% low and 23% (31 cases, and 1 with no value). Over amorphous materials of all sorts, they were 1% high and 2% for 50 bond lengths, and 1% high and 13% for 53 coordination numbers. No formation energy or thermal conductivity was compared.", "properties": {"density": {"bar": "met", "least_change_taken_as_resolved": "12%"}, "Young's modulus": {"bar": "missed, with an error in a change of 21% (23% among films), against a bar of 11% and 64% for predicting no change", "least_change_taken_as_resolved": "26%"}, "refractive index": {"bar": "missed, with an error in a change of 4.1% among films, against a bar of 3.5% and 19% for predicting no change", "least_change_taken_as_resolved": "7%"}, "dielectric constant κ": {"bar": "missed, with an error in a change of 37% (45% among films), against a bar of 15% and 90% for predicting no change", "least_change_taken_as_resolved": "57%"}, "Tauc gap": {"bar": "missed, with an error in a change of 23%, against a bar of 9% and 39% for predicting no change", "least_change_taken_as_resolved": "26%"}, "mean bond length": {"bar": "missed, with an error in a change of 2.7% among films, against a bar of 2% and 22% for predicting no change", "least_change_taken_as_resolved": "4%"}, "mean coordination number": {"bar": "missed, with an error in a change of 13% (15% among films), against a bar of 10% and 69% for predicting no change", "least_change_taken_as_resolved": "17%"}}}, "atoms_in_the_cell": {"Al": 10, "O": 65, "Si": 22, "Ti": 3}, "density_g_per_cm3": 2.295, "youngs_modulus_gpa": 61.169, "mean_coordination": 4.086, "mean_bond_length_angstrom": 1.679, "formation_energy_ev_per_atom": -3.01, "bulk_modulus_gpa": 47.71, "shear_modulus_gpa": 23.777, "failures": [], "structure_from_the_learned_potential": {"cubic_cell_side_angstrom": 11.448, "positions_angstrom": {"Al": [[3.888, 9.933, 2.623], [9.036, 8.375, 3.101], [8.781, 10.865, 11.204], [0.319, 4.961, 6.38], [1.926, 4.899, 2.542], [8.21, 1.806, 9.295], [9.182, 3.063, 5.181], [3.919, 2.416, 6.44], [1.012, 4.711, 9.601], [6.892, 9.704, 4.786]], "O": [[0.498, 10.62, 2.683], [1.364, 7.778, 3.379], [6.087, 3.544, 6.36], [2.922, 10.881, 3.682], [10.73, 10.559, 7.323], [3.209, 9.888, 1.054], [10.498, 8.463, 2.053], [5.906, 5.065, 8.684], [2.795, 5.006, 1.114], [2.944, 5.746, 3.868], [11.028, 2.32, 0.051], [7.014, 7.332, 8.08], [8.103, 10.681, 5.588], [7.101, 8.11, 5.412], [9.01, 6.588, 2.962], [8.236, 1.845, 5.857], [7.421, 5.693, 6.116], [6.199, 7.948, 1.267], [6.284, 0.436, 7.076], [9.235, 7.361, 6.841], [11.205, 5.061, 8.257], [0.857, 3.692, 5.321], [0.775, 9.437, 0.246], [2.896, 9.461, 9.975], [10.328, 2.738, 3.955], [9.393, 10.085, 9.712], [0.962, 2.978, 9.328], [1.108, 1.267, 4.238], [6.78, 5.448, 1.493], [5.53, 10.382, 2.357], [6.918, 2.714, 8.728], [9.817, 4.037, 6.573], [1.77, 5.724, 6.991], [8.402, 1.042, 10.752], [11.027, 0.693, 9.33], [0.218, 8.279, 6.703], [2.454, 7.466, 0.22], [3.813, 0.748, 6.277], [0.279, 5.607, 2.336], [9.737, 2.947, 9.125], [8.538, 5.242, 8.752], [5.517, 4.999, 4.246], [3.28, 7.737, 8.07], [0.847, 10.371, 5.245], [1.084, 3.335, 2.637], [8.708, 0.548, 8.011], [11.087, 6.228, 5.206], [2.509, 5.46, 9.956], [3.976, 8.236, 3.22], [7.608, 9.318, 3.078], [4.201, 5.874, 6.253], [7.153, 6.536, 10.593], [4.447, 10.116, 7.828], [10.081, 8.382, 4.515], [5.329, 10.243, 5.272], [3.546, 3.47, 5.126], [4.291, 3.03, 8.003], [4.726, 6.175, 11.325], [2.712, 7.796, 5.571], [7.452, 10.02, 0.449], [0.036, 4.859, 11.118], [10.025, 10.784, 0.957], [9.345, 4.18, 1.496], [1.87, 10.024, 7.682], [7.901, 4.034, 4.25]], "Si": [[0.611, 9.859, 6.726], [4.034, 4.965, 4.926], [0.487, 2.725, 4.085], [4.928, 11.069, 6.587], [10.005, 11.068, 8.65], [3.106, 6.026, 11.34], [2.358, 9.078, 0.015], [2.838, 7.532, 4.006], [5.789, 3.587, 8.039], [3.149, 9.34, 8.403], [7.816, 0.475, 6.54], [7.632, 7.227, 6.591], [6.624, 9.482, 1.659], [7.134, 6.047, 9.064], [6.166, 6.57, 0.441], [10.475, 7.616, 5.885], [6.702, 4.572, 5.268], [9.73, 4.349, 8.188], [11.232, 9.901, 1.432], [11.155, 2.181, 9.883], [1.388, 11.146, 3.93], [2.945, 6.778, 6.834]], "Ti": [[8.188, 5.038, 2.501], [11.1, 3.856, 1.033], [11.221, 7.033, 3.251]]}}, "structure_relaxed_by_dft": {"cubic_cell_side_angstrom": 11.444, "positions_angstrom": {"Al": [[3.892, 9.917, 2.633], [9.028, 8.36, 3.111], [8.773, 10.865, 11.201], [0.321, 4.956, 6.377], [1.934, 4.887, 2.546], [8.205, 1.812, 9.284], [9.178, 3.063, 5.169], [3.931, 2.431, 6.422], [1.013, 4.721, 9.582], [6.892, 9.693, 4.784]], "O": [[0.492, 10.607, 2.686], [1.361, 7.79, 3.38], [6.071, 3.534, 6.346], [2.915, 10.851, 3.689], [10.722, 10.545, 7.328], [3.21, 9.862, 1.066], [10.488, 8.457, 2.058], [5.906, 5.075, 8.678], [2.787, 5.002, 1.11], [2.941, 5.756, 3.868], [11.021, 2.323, 0.053], [7.014, 7.348, 8.08], [8.106, 10.657, 5.599], [7.109, 8.095, 5.397], [9.005, 6.578, 2.966], [8.236, 1.835, 5.838], [7.41, 5.681, 6.128], [6.204, 7.948, 1.277], [6.287, 0.433, 7.076], [9.235, 7.34, 6.836], [11.197, 5.061, 8.248], [0.859, 3.693, 5.314], [0.77, 9.435, 0.252], [2.884, 9.458, 9.979], [10.327, 2.742, 3.945], [9.383, 10.076, 9.713], [0.957, 2.988, 9.318], [1.104, 1.259, 4.237], [6.783, 5.444, 1.501], [5.528, 10.385, 2.364], [6.922, 2.722, 8.707], [9.807, 4.031, 6.565], [1.766, 5.722, 6.996], [8.399, 1.04, 10.738], [11.016, 0.697, 9.327], [0.222, 8.268, 6.702], [2.434, 7.456, 0.218], [3.827, 0.761, 6.263], [0.29, 5.599, 2.344], [9.732, 2.948, 9.118], [8.534, 5.248, 8.751], [5.521, 5.017, 4.24], [3.282, 7.742, 8.071], [0.835, 10.362, 5.248], [1.095, 3.326, 2.633], [8.708, 0.552, 8.003], [11.09, 6.222, 5.199], [2.515, 5.457, 9.943], [3.987, 8.227, 3.225], [7.607, 9.316, 3.082], [4.201, 5.875, 6.254], [7.153, 6.537, 10.599], [4.442, 10.125, 7.833], [10.076, 8.38, 4.518], [5.332, 10.226, 5.279], [3.547, 3.477, 5.106], [4.279, 3.046, 7.99], [4.722, 6.193, 11.334], [2.711, 7.799, 5.574], [7.444, 10.029, 0.453], [0.044, 4.867, 11.108], [10.015, 10.777, 0.956], [9.355, 4.191, 1.49], [1.865, 10.017, 7.683], [7.907, 4.038, 4.25]], "Si": [[0.606, 9.849, 6.728], [4.037, 4.975, 4.919], [0.492, 2.721, 4.079], [4.928, 11.068, 6.585], [9.994, 11.064, 8.649], [3.102, 6.02, 11.333], [2.35, 9.067, 0.021], [2.834, 7.534, 4.007], [5.783, 3.595, 8.033], [3.148, 9.343, 8.406], [7.819, 0.471, 6.535], [7.63, 7.218, 6.589], [6.625, 9.483, 1.667], [7.133, 6.059, 9.065], [6.168, 6.568, 0.452], [10.474, 7.606, 5.882], [6.701, 4.568, 5.261], [9.719, 4.352, 8.178], [11.218, 9.892, 1.437], [11.147, 2.188, 9.877], [1.381, 11.134, 3.934], [2.944, 6.778, 6.838]], "Ti": [[8.192, 5.026, 2.5], [11.108, 3.858, 1.025], [11.22, 7.027, 3.241]]}}, "run_times": ["melt and quench on the learned potential PET-MAD-S 1.6 (with VASP's single points, to correct its pressure), 6 runs (98 to 103 atoms): 6,575 to 6,959 s each on 4 vCPUs (AMD EPYC).", "r²SCAN+rVV10 relaxation in VASP, 6 runs (98 to 103 atoms): 387 to 978 s each on 16 vCPUs (AMD EPYC, Intel Xeon).", "r²SCAN response to a field in VASP, 4 runs (98 to 103 atoms): 806 to 2,066 s each on 16 vCPUs (AMD EPYC, Intel Xeon).", "r²SCAN response to a field in VASP (again, by damped steps, as the Born charges had missed their sum rule), 4 runs (98 to 103 atoms): 1,167 to 2,447 s each on 16 vCPUs (AMD EPYC, Intel Xeon).", "r²SCAN+rVV10 force constants in VASP, 4 runs (98 to 103 atoms): 541 to 666 s each on 16 vCPUs (AMD EPYC, Intel Xeon).", "r²SCAN+rVV10 elastic constants in VASP, 6 runs (98 to 103 atoms): 732 to 1,309 s each on 16 vCPUs (AMD EPYC, Intel Xeon).", "HSE06 levels in VASP, 4 runs (98 to 103 atoms): 135 to 204 s each on 16 vCPUs (AMD EPYC, Intel Xeon).", "r²SCAN optical spectrum in VASP, 4 runs (98 to 103 atoms): 500 to 772 s each on 16 vCPUs (AMD EPYC)."]}